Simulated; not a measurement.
{"formula": "SnGe4Te4Se", "space_group": "R3m", "property": "piezoelectric response", "method": {"name": "r²SCAN+rVV10, from the Berry phases and stresses of strained cells, the Born charges and the vibrations at Γ, at 0 K, with the response to a field in r²SCAN", "program": "dft", "known_error": "In our tests of r²SCAN on three crystals like wurtzite, d₃₃ was 2 to 20% from the measured one, and a soft crystal's coefficients, or those whose electrons' and atoms' parts largely cancel, can be much further off."}, "notes": ["The coefficients are the independent ones of one domain, in Voigt's notation, with x along a and y in the plane of a and b. e is for a held strain, and d for a free crystal. Both change sign in the inverted crystal.", "The values leave out spin–orbit coupling.", "The remaining notes are on the crystal's structure and ground state.", "Without spin–orbit coupling, a narrow gap in r²SCAN+rVV10 of a compound of Sb, Te, Hg or Tl can be too wide as well as too narrow."], "caution": "Some of these results are doubtful; see the notes after them.", "values": {"largest_longitudinal_e_C_per_m2": 2.92, "largest_longitudinal_d_pC_per_N": 83.8, "largest_shear_d_pC_per_N": 161, "size_of_hydrostatic_d_pC_per_N": 40.9, "largest_longitudinal_g_mV_m_per_N": 134, "largest_thickness_coupling_k2_percent": 23.4, "largest_shear_thickness_coupling_k2_percent": 26.1, "largest_clamped_film_e31f_C_per_m2": 3.17, "largest_harvesting_figure_GPa": 8.7, "e_C_per_m2": {"e15": 2.82, "e22": 0.54, "e31": -0.03, "e33": 2.09}, "d_pC_per_N": {"d15": 136, "d22": 42.9, "d31": -13.0, "d33": 66.9}, "elastic_constants_GPa": {"C11": 96.7, "C12": 20.3, "C13": 22.2, "C33": 39.9, "C44": 33.3, "C14": 20.1}}, "structure": {"cell": {"a": 4.179, "c": 54.037}, "sites": [["Sn", "3a", 0, 0, 0], ["Ge", "3a", 0, 0, 0.1965], ["Ge", "3a", 0, 0, 0.3971], ["Ge", "3a", 0, 0, 0.5959], ["Ge", "3a", 0, 0, 0.7969], ["Te", "3a", 0, 0, 0.0909], ["Te", "3a", 0, 0, 0.2897], ["Te", "3a", 0, 0, 0.4907], ["Te", "3a", 0, 0, 0.8902], ["Se", "3a", 0, 0, 0.6934]], "relaxed_in": "r²SCAN+rVV10", "starting_structure": "a calculated one from the Materials Project"}, "ground_state": {"method": "r²SCAN+rVV10", "program": "dft", "energy_above_hull_meV_per_atom": 33, "magnetic_order": "none"}, "notes_on_the_results": {"notes": ["The longitudinal e is largest in size along (x, y, z) = (0.00, 0.74, 0.68), at +2.92 C/m². Of that, −0.23 comes from the electrons with the atoms held, and +3.15 from the atoms' shifts, to which the vibration at 93 cm⁻¹ (50% Ge, 31% Te and 11% Se, by kinetic energy) gives +2.34.", "A plate's most nearly longitudinal thickness vibration has a coupling k² of up to 23.4%, with the plate's normal along c. Along it, the static permittivity with the cell held is 40.4, and the stiffness against stretching is 40 GPa. A shear thickness vibration's k² is up to 26.1%, with the normal along a. Its motion is along (x, y, z) = (0.00, 0.74, −0.68), with an e of 2.30 C/m² in size and a stiffness at zero field of 16.0 GPa. The static permittivity along that normal is 106.", "In a film that its substrate holds in the plane, the transverse coefficient e₃₁,f, which is the charge on its faces for a stretch in the plane, is up to 3.17 C/m² in size, with the film's normal along (x, y, z) = (0.00, 0.99, 0.17). With that normal, e₃₁,f is −3.17 C/m² for a stretch along (x, y, z) = (1.00, 0.00, 0.00), against −0.75 for one across that. Of the −3.17, −1.01 comes from the electrons with the atoms held, and −2.16 from the atoms' shifts, which follow the vibration at 93 cm⁻¹ (50% Ge, 31% Te and 11% Se, by kinetic energy). The harvesting figure e₃₁,f²/ε is up to 8.7 GPa, with the normal along (x, y, z) = (0.00, 0.92, 0.39), where e₃₁,f is 3.06 C/m² in size and the film's relative permittivity is 122.", "In size, the largest longitudinal d is 83.8 pC/N, along (x, y, z) = (0.00, 0.80, 0.60). The largest voltage coefficient g of a plate with electrodes on its faces, which is d over the free crystal's permittivity, both along its normal, is 134 mV m/N, along c. The largest shear coefficient of any cut is 161 pC/N in size, with the field along a, and the shear in a plane that contains the field. The hydrostatic coefficient, which is the polarisation that an equal pressure on all sides gives, is 40.9 pC/N in size. For a field along the polar axis, in whichever sense gives the larger result, the least of the three principal strain coefficients is −13.0 pC/N.", "A run warned that its k-mesh is coarse for the Berry phase, since the states at two neighbouring points overlap by only 0.61. So e and the figures that follow from it may be off, by an amount that we haven't tested."]}, "run_times": {"this_property": ["r²SCAN+rVV10 finite-difference Γ-point phonons with their ground state (10 atoms, 169 k-points): 6.9 min on 4 vCPUs (Intel Xeon 6975P-C).", "r²SCAN DFPT permittivity and Born charges with their ground state (10 atoms, 169 k-points, 289-point k-mesh for the density and further k-points of its own for the field's response): 16 min on 4 vCPUs (Intel Xeon Platinum 8259CL).", "r²SCAN+rVV10 single point with Berry-phase polarisation, 5 runs (10 atoms, 11×11×11 k-mesh): 69 s to 5.7 min each on 4 vCPUs (Intel Xeon), summing to 20 min.", "Together these used 2.9 vCPU-hours."]}}